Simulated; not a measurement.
{"subject": "Segregation of P to the coincidence interface of Ru(0001) with Ta-terminated WC-type TaN(0001)", "series": ["Guests at the coincidence interface of Ru(0001) with Ta-terminated WC-type TaN(0001), in which the guest changes", "P at the interfaces of Ru (hcp), in which the other material or the faces that meet changes"], "method": "Plane-wave PAW r²SCAN, at a cutoff of 510 eV, with no spin–orbit coupling, zero-point energy or entropy. The periodic cell has 187 sites and one guest for every 1.01 nm² of the interface, 10.8 Å from its images. Its size is fixed, and its second interface, whose atoms are held, is 13.0 Å away across the Ru. The learned potential PET-MAD proposed forms at the interface from 72 starts. r²SCAN relaxed 8 of those forms, mostly the likeliest to be lowest. The perfect crystal, in a cell of 96 sites, was searched likewise. The starts had the guest both on sites and in holes, and an atom that it replaces goes to the perfect crystal. A guest beside a vacancy wasn't tried, and a large one may lie lower there. Nor was it tried on the sites of the TaN or inside that, where it may lie lower. Relaxations ran to 0.015 eV/Å, looser than the program's default, on 4 k-points with a Gaussian smearing of 0.25 eV. Each energy is a single point on 25 k-points, at a smearing of 0.15 eV, with a search for lower electronic states, extrapolated to no smearing. In those the program solves a few k-points and interpolates to the rest, which isn't its default, and the search's trials take a coarser mesh. The other cells' meshes are about as dense. The other methods are such single points on r²SCAN's lowest structures, scaled to their own volume of Ru: PBEsol (480 eV, lengths × 0.9954) and RPBE (480 eV, lengths × 1.0116). Neighbours are an element's atoms up to 1.25 times as far as its nearest. A segregation energy is a form's energy less that of the guest's lowest form in the perfect crystal, so a negative one means that the interface binds it. Whether the guest would dissolve or precipitate isn't tested.", "known_errors": "In our tests on 6 cases at interfaces, twice the area moved the lowest segregation energy by 0.04 eV on average (8% of the mean size, and at most 0.11 eV), and the change in the work of separation by 0.07 eV on average (8% of the mean size, and at most 0.18 eV). Harder searches on other potentials found a form over 0.05 eV lower, in the bulk or at the interface, in none of 20 random cases, and on the faces in 4 of 20. None of those tests had a compound wire or SiO2. ", "lab_check": "Too few measurements could be compared to pass or fail our segregation energies at interfaces. Against the only one, a loosely measured enthalpy at Al's interface with Al₂O₃, r²SCAN bound the guest too weakly, by 57% of the measured size.", "clean_interface": {"method": "r²SCAN", "surface_cells_of_wire_and_partner": [16, 13], "angle_between_their_shortest_lattice_vectors_deg": 13.9, "wire_strain_percent": 0, "partner_principal_strains_percent": [2.2, 2.2], "wire_thickness_A": 13.0, "partner_thickness_A": 10.9, "wire_atoms_in_a_full_layer": 16, "wire_atoms_added_at_the_interface": 0, "wires_outer_layers": [{"atoms": 16, "spacing_from_the_partners_first_layer_A": 2.29}], "pairs_across_the_interface": {"Ru-N": {"shortest_A": 3.73}, "Ru-Ta": {"shortest_A": 2.5, "within_3.79_A": {"pairs_per_nm2": 53.3, "mean_A": 3.03}}}, "work_of_separation_J_m2": 5.61, "work_of_parting_one_layer_within_the_wire_J_m2": 4.87, "found_by": "learned potentials' searches over translations and the number of the wire's atoms, with the lowest forms relaxed in r²SCAN. The orientation and termination were chosen, and the interface was kept sharp."}, "in_the_perfect_crystal": [{"form": "in place of Ru", "r²SCAN": {"site_without_the_guest": {"neighbours": "12 Ru at a mean 2.67 Å", "Voronoi_volume_A3": 13.5}, "guest_to_neighbours_A": {"Ru": [2.63, 2.63, 2.63, 2.63, 2.63, 2.64, 2.71, 2.71, 2.72, 2.72, 2.72, 2.72]}, "guest_Voronoi_volume_A3": 13.5, "largest_move_of_the_host_A": 0.02, "guest_Bader_charge_e": -0.37}}], "at_the_interface": [{"form": "in place of Ru, 1.2 Å from the plane", "such_places_per_nm2": 2.96, "r²SCAN": {"site_without_the_guest": {"neighbours": "1 Ta at a mean 2.50 Å and 9 Ru at a mean 2.66 Å", "Voronoi_volume_A3": 14.2}, "guest_off_that_site_A": 0.37, "guest_to_neighbours_A": {"Ru": [2.36, 2.39, 2.42, 2.49, 2.53, 2.57, 2.81, 2.83, 2.85], "Ta": [2.53]}, "guest_Voronoi_volume_A3": 12.8, "largest_move_of_the_host_A": 0.41, "guest_Bader_charge_e": -0.5, "segregation_energy_eV": -1.52}}, {"form": "in place of Ru, 1.2 Å from the plane", "such_places_per_nm2": 2.96, "r²SCAN": {"site_without_the_guest": {"neighbours": "2 Ta at a mean 2.83 Å and 9 Ru at a mean 2.68 Å", "Voronoi_volume_A3": 14.3}, "guest_to_neighbours_A": {"Ru": [2.35, 2.38, 2.4, 2.46, 2.47, 2.7, 2.81], "Ta": [2.68, 3.34, 3.35]}, "guest_Voronoi_volume_A3": 13.3, "largest_move_of_the_host_A": 0.47, "guest_Bader_charge_e": -0.43, "segregation_energy_eV": -1.04}}, {"form": "in place of Ru, 1.1 Å from the plane", "such_places_per_nm2": 2.96, "r²SCAN": {"site_without_the_guest": {"neighbours": "3 Ta at a mean 2.89 Å and 9 Ru at a mean 2.70 Å", "Voronoi_volume_A3": 14.5}, "guest_off_that_site_A": 0.32, "guest_to_neighbours_A": {"Ru": [2.44, 2.47, 2.52, 2.55, 2.66, 2.78, 2.99], "Ta": [2.61, 2.77, 3.02]}, "guest_Voronoi_volume_A3": 14.2, "largest_move_of_the_host_A": 0.18, "guest_Bader_charge_e": -0.63, "segregation_energy_eV": -0.74}}, {"form": "in place of Ru, 1.1 Å from the plane (the roomiest site)", "such_places_per_nm2": 2.96, "r²SCAN": {"site_without_the_guest": {"neighbours": "3 Ta at a mean 2.90 Å and 9 Ru at a mean 2.70 Å", "Voronoi_volume_A3": 14.5}, "guest_to_neighbours_A": {"Ru": [2.51, 2.52, 2.53, 2.62, 2.68, 2.72, 2.75, 2.83, 2.95], "Ta": [2.66, 2.84]}, "guest_Voronoi_volume_A3": 14.2, "largest_move_of_the_host_A": 0.19, "guest_Bader_charge_e": -0.58, "segregation_energy_eV": -0.69}}, {"form": "in place of Ru, 1.1 Å from the plane", "such_places_per_nm2": 2.96, "r²SCAN": {"site_without_the_guest": {"neighbours": "9 Ru at a mean 2.68 Å and 3 Ta at a mean 2.88 Å", "Voronoi_volume_A3": 14.3}, "guest_to_neighbours_A": {"Ru": [2.43, 2.53, 2.57, 2.57, 2.59, 2.65, 2.77, 2.85, 2.99], "Ta": [2.77, 2.8, 3.23]}, "guest_Voronoi_volume_A3": 13.9, "largest_move_of_the_host_A": 0.22, "guest_Bader_charge_e": -0.54, "segregation_energy_eV": -0.57}}, {"form": "in place of Ru, 3.3 Å from the plane", "such_places_per_nm2": 2.96, "r²SCAN": {"site_without_the_guest": {"neighbours": "12 Ru at a mean 2.67 Å", "Voronoi_volume_A3": 13.4}, "guest_to_neighbours_A": {"Ru": [2.43, 2.46, 2.49, 2.51, 2.52, 2.66, 2.68, 2.79, 2.83, 2.86, 2.95, 3.0]}, "guest_Voronoi_volume_A3": 13.2, "largest_move_of_the_host_A": 0.3, "guest_Bader_charge_e": -0.31, "segregation_energy_eV": -0.5}}, {"form": "in place of Ru, 3.4 Å from the plane (the tightest site)", "such_places_per_nm2": 0.99, "r²SCAN": {"site_without_the_guest": {"neighbours": "12 Ru at a mean 2.66 Å", "Voronoi_volume_A3": 13.2}, "guest_to_neighbours_A": {"Ru": [2.44, 2.44, 2.45, 2.67, 2.67, 2.67, 2.69, 2.7, 2.73, 2.76, 2.79, 2.8]}, "guest_Voronoi_volume_A3": 13.0, "largest_move_of_the_host_A": 0.12, "guest_Bader_charge_e": -0.32, "segregation_energy_eV": -0.31}}], "lowest_form": {"segregation_energy_eV": {"r²SCAN": -1.52, "PBEsol": -1.42, "RPBE": -1.4}, "agreement": "The methods agree on the sign. In r²SCAN, PBEsol and RPBE the interface binds the guest. They span 0.12 eV, or 8% of the largest."}, "cohesion": {"method": "The cell is parted between its two materials by 13 Å of vacuum, with a dipole correction, and relaxed. The change in the work of separation is the guest's energy on the faces less that in its lowest form at the interface (Rice and Wang's measure), so a positive one strengthens it and a negative one embrittles it. This is ideal brittle parting, with no plasticity, and it matters only as far as the guest gathers there. r²SCAN relaxed 5 of the potential's forms on the faces. The two materials stay joined at the cell's second interface.", "lab_check": "This sort missed its lab check, of the sign of a guest's effect on adhesion. With the guest in the lowest form that counted on either face, r²SCAN (in some cases r²SCAN+rVV10) had the right sign in 12 of 13 cases where it lowers a measured adhesion, and in 6 of 11 where it raises one (3 of 11 before we found values on oxides' faces unsound, and stopped counting them). With the guest kept on the wire's face those were 9 of 13 and 9 of 11. Most of the measurements are loose, and a bare face can be far more reactive than a real one.", "doubts": ["Some of these results are doubtful; see the notes after them."], "with_the_guest_on_the_face_of_the_wire": {"form": "added, 1.6 Å beyond the outermost plane of the face of Ru", "r²SCAN": {"guest_to_neighbours_A": {"Ru": [2.28, 2.29, 2.29]}, "largest_move_of_the_host_A": 0.15, "guest_Bader_charge_e": -0.2, "change_in_work_function_eV": 0.06, "segregation_energy_eV": -2.67}, "change_in_work_of_separation_eV_per_guest": {"r²SCAN": -1.15, "PBEsol": -0.99, "RPBE": -1.11}}, "with_the_guest_on_the_face_of_the_other_material": {"form": "added, 1.8 Å beyond the outermost plane of the face of TaN", "r²SCAN": {"guest_to_neighbours_A": {"Ta": [2.49, 2.49, 2.5], "N": [3.21]}, "largest_move_of_the_host_A": 0.05, "guest_Bader_charge_e": -1.09, "change_in_work_function_eV": 0.16}}, "notes_on_the_results": {"doubts": ["In r²SCAN, on the faces, the cell without the guest is magnetic, which may be an artefact.", "The clean Ru parts more easily within itself, so this isn't where the joint would break, and its own atoms may also gain by staying on the other face."]}}, "structure": {"about": "The lowest form at the interface, relaxed in r²SCAN, in Å, from the guest outwards. The interface is normal to z.", "cell": [[10.817, 0.0, 0.0], [-5.409, 9.368, 0.0], [-5.409, 3.123, 23.869]], "atoms": "P 0.00 0.00 0.00; Ru -1.36 -0.76 -1.77; Ru 1.37 -0.75 -1.81; Ru 0.01 1.62 -1.80; Ru -2.44 0.17 0.49; Ru 1.19 -2.18 0.46; Ta 0.26 -0.02 2.52; Ru 1.40 2.12 0.39; Ru -1.47 -2.35 0.44; Ru 2.80 -0.08 0.36; Ru -1.23 2.54 0.37; Ru -0.03 -3.09 -1.72; Ru -2.67 1.66 -1.72; Ru 2.76 1.57 -1.74; Ru -0.01 0.05 -3.88; Ta -2.65 -0.83 2.72; Ta -1.94 2.08 2.72; Ta -0.48 -2.96 2.71; Ta 1.08 2.95 2.70; Ta 2.40 -2.20 2.68; Ta 3.18 0.80 2.68; N -1.38 0.42 4.12; Ru -4.00 -0.70 -1.69; Ru 2.67 -3.05 -1.72; Ru -2.71 -3.11 -1.72; Ru 1.38 3.88 -1.74; N 0.72 -1.70 4.11; Ru 4.10 -0.76 -1.74; N 1.51 1.19 4.10; Ru -1.33 3.99 -1.75; Ru -3.93 2.45 0.45; Ru -4.08 -2.28 0.40; Ru 1.33 -2.30 -3.86; Ru -2.71 0.07 -3.86; Ru -1.37 -2.31 -3.87; Ru 2.71 0.05 -3.88; Ru 1.36 2.38 -3.88; Ru 4.13 -2.33 0.44; Ru -1.36 2.41 -3.88; N -2.18 -2.46 4.17; Ru 2.74 -4.55 0.42; N -0.59 3.31 4.15; Ru -5.36 0.00 0.47; Ta 0.30 -0.03 5.52; N 3.62 -0.97 4.14; Ta -4.76 1.40 2.69; Ta -3.44 -3.62 2.68; Ta -1.02 4.97 2.68; Ru -5.36 1.61 -1.71; Ru -4.05 3.97 -1.72; N -4.29 -0.28 4.17; Ru -0.01 -4.63 -3.85; Ru 4.04 -2.30 -3.84; N -3.49 2.60 4.19; Ru -4.04 2.40 -3.83; Ru 4.06 2.38 -3.84; Ta 5.26 -1.49 2.71; Ta -2.61 -0.77 5.57; Ru 1.32 -0.72 -6.02; Ru -1.38 -0.73 -6.02; Ta -1.79 2.11 5.57; Ru -0.03 1.62 -6.04; N 2.37 4.06 4.17; Ta -0.53 -2.92 5.57; N 2.77 -3.88 4.16; Ta 1.12 2.84 5.56; Ta -3.90 4.27 2.70; Ta 2.38 -2.19 5.55; Ta 3.21 0.69 5.56; Ru 5.43 -3.07 -1.73; Ru 2.70 -4.62 -3.84; Ru 5.42 0.06 -3.84; Ru -0.04 -3.07 -6.01; Ru 2.68 1.62 -6.02; Ru -2.72 1.62 -6.02; Ru -6.68 2.31 0.43; N -1.34 0.43 7.00; Ru -5.41 4.73 0.46; Ru 5.53 -4.60 0.39; N 0.73 -1.71 6.99; Ru 2.66 -3.06 -6.01; Ru 4.04 -0.71 -5.98; N 1.55 1.16 6.99; Ru -4.07 -0.73 -5.98; Ta -4.70 1.40 5.58; Ta -3.45 -3.65 5.57; Ta -0.96 5.00 5.56; N 5.69 -3.17 4.14; N -2.18 -2.45 7.00; N -0.53 3.32 7.01; Ta 5.29 -1.48 5.57; N -6.37 1.91 4.18; N 3.64 -1.00 7.00; Ru -6.74 3.93 -1.72; Ta -3.86 4.28 5.58; Ru 6.76 -2.28 -3.83; Ru 5.41 -4.64 -3.85; Ta -6.78 3.62 2.71; Ru -0.06 0.06 -8.16; Ru 1.33 -5.40 -6.00; N -4.26 -0.29 7.01; N -3.43 2.59 7.01; Ru -5.42 1.63 -5.99; N -5.53 4.76 4.19; Ta 0.33 -0.04 8.43; Ru 1.27 -2.27 -8.12; Ru 2.66 0.09 -8.12; Ru -2.75 0.04 -8.11; Ru -1.43 -2.32 -8.14; Ru 5.37 -3.07 -5.98; Ru 1.31 2.41 -8.16; Ru -1.41 2.41 -8.16; Ta -2.58 -0.78 8.44; Ta -1.76 2.10 8.45; Ta -0.50 -2.93 8.42; Ta 1.15 2.84 8.44; Ru 4.02 -5.40 -6.02; Ta 2.41 -2.20 8.43; Ta 3.24 0.68 8.44; Ru 3.97 -2.25 -8.06; N -2.60 5.49 7.00; Ru -8.11 4.59 0.44; Ru -0.05 -4.62 -8.15; Ru 4.05 2.40 -8.13; Ru -4.09 2.43 -8.12; Ta -6.78 3.57 5.57; N 5.71 -3.17 7.00; N -6.35 1.88 7.00; Ru 2.63 -4.58 -8.13; Ru 5.40 0.08 -8.06; Ta -4.67 1.39 8.44; Ta -0.93 5.00 8.44; N -1.30 0.40 9.87; N 0.77 -1.74 9.83; N 1.60 1.18 9.87; Ru 8.11 -4.65 -3.84; N -5.51 4.76 7.00; Ta -5.50 -1.49 8.45; Ta -3.84 4.27 8.43; N -2.14 -2.47 9.83; Ru 1.33 -0.61 -10.29; Ru -1.42 -0.75 -10.29; N -0.53 3.31 9.87; Ru -0.08 1.63 -10.30; Ru 8.08 -3.09 -6.00; Ru 6.73 -5.42 -6.02; N 3.67 -1.00 9.87; N -3.43 2.58 9.83; N -4.23 -0.30 9.87; Ru 6.70 -2.32 -8.07; Ru 2.65 1.65 -10.29; Ru 5.34 -4.62 -8.12; Ru -2.72 1.53 -10.29; Ru -0.12 -3.07 -10.32; Ru 4.05 -0.64 -10.14; Ru 2.59 -2.92 -10.28; Ta 0.45 -0.09 11.32; Ta -6.75 3.56 8.43; N -2.60 5.47 9.83; Ta -2.51 -0.83 11.32; Ta -1.83 2.04 11.32; Ta -0.45 -2.96 11.29; N -8.44 4.04 7.00; Ru 1.28 -5.35 -10.32; Ru 5.46 1.60 -10.28; Ta 1.15 2.95 11.32; Ta 2.45 -2.24 11.32; Ru 5.23 -3.03 -10.14; N -6.31 1.90 9.83; N 5.73 -3.17 9.87; Ru 6.71 -0.81 -10.14; N -5.49 4.75 9.81; Ru 3.95 -5.39 -10.29; Ta -4.69 1.38 11.32; Ru 8.07 -4.65 -8.12; Ta -0.99 4.97 11.32; Ru 9.44 -5.42 -6.00; Ta -3.87 4.25 11.29; Ta -5.49 -1.49 11.32; Ru 6.57 -5.40 -10.29; Ru 7.94 -3.15 -10.28; Ta -8.84 5.72 8.44; N -8.40 4.06 9.83; Ta -7.55 0.75 11.32; Ta -6.73 3.61 11.29; Ru 9.42 -5.42 -10.32; Ta -8.81 5.75 11.32"}, "run_times": ["relaxations with the learned potential PET-MAD, which propose the guest's sites, 3 runs (96 to 187 atoms): 120 to 473 s each on 16 vCPUs (AMD EPYC).", "r²SCAN relaxation, 3 runs (96 to 97 atoms): 80 to 297 s each on 8 vCPUs (AMD EPYC, Intel Xeon).", "r²SCAN single point, with a search for lower electronic states, in the DFT code, 2 runs (96 atoms): 664 to 956 s each on 8 vCPUs (AMD EPYC).", "PBEsol stresses of the perfect crystal, for its lattice, in the DFT code (2 atoms): 13 s on 16 vCPUs (AMD EPYC).", "PBEsol single point, with a search for lower electronic states, in the DFT code, 2 runs (96 atoms): 578 to 718 s each on 8 vCPUs (AMD EPYC).", "RPBE stresses of the perfect crystal, for its lattice, in the DFT code (2 atoms): 13 s on 16 vCPUs (AMD EPYC).", "RPBE single point, with a search for lower electronic states, in the DFT code, 2 runs (96 atoms): 581 to 588 s each on 8 vCPUs (AMD EPYC).", "r²SCAN relaxation, 14 runs (187 to 188 atoms): 302 to 1,310 s each on 16 vCPUs (AMD EPYC, Intel Xeon).", "r²SCAN single point, with a search for lower electronic states, in the DFT code, 8 runs (187 atoms): 1,599 to 2,780 s each on 16 vCPUs (AMD EPYC, Intel Xeon).", "PBEsol single point, with a search for lower electronic states, in the DFT code, 5 runs (187 to 188 atoms): 39 to 51 s each on one H200.", "RPBE single point, with a search for lower electronic states, in the DFT code, 5 runs (187 to 188 atoms): 46 to 62 s each on one H200.", "r²SCAN relaxation, 4 runs (187 to 188 atoms): 19 to 23 s each on one H200.", "r²SCAN single point, with a search for lower electronic states, in the DFT code, 3 runs (187 to 188 atoms): 108 to 308 s each on one H200.", "r²SCAN single point, with a search for lower electronic states, in the DFT code (188 atoms): 3,686 s on 32 vCPUs (Intel Xeon).", "PBEsol single point, with a search for lower electronic states, in the DFT code (188 atoms): 2,529 s on 32 vCPUs (AMD EPYC 9755).", "RPBE single point, with a search for lower electronic states, in the DFT code (188 atoms): 2,517 s on 32 vCPUs (Intel Xeon)."]}